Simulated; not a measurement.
{"material": "amorphous Zr₅₇Ta₂₇Al₁₆ oxide", "family": "optical oxide films and glasses", "design": {"base": "Zr", "second": "Al", "second_percent": 16, "third": "Ta", "third_percent": 27, "fourth": null, "fourth_percent": 0}, "nominal_atomic_percent": {"Al": 5.24, "O": 67.27, "Ta": 8.84, "Zr": 18.66}, "method": "The learned potential PET-MAD-S 1.6 cooled 6 melts of about 100 atoms (starting temperature 4000 to 4300 K) at 89 to 96 K/ps, with its pressure corrected to DFT's, to 45% of their starting temperature, and then to 300 K in a few ps. r²SCAN+rVV10 then relaxed each glass's atoms and volume at 0 K. Springs kept the hot anions from pairing. So fast a quench leaves more disorder than a real glass has, and the composition may really crystallise or unmix. VASP then calculated the cells in r²SCAN+rVV10 at one k-point, without spin. A cell counts as relaxed if no force is over 0.15 eV/Å. A learned potential proposes how the ions follow a strain or a field, and directions in which it slides are pinned. That can leave one cell's modulus a fifth too high. The moduli are Voigt's averages, an upper bound. Neighbours are counted within 1.32 times the cation's usual distance to its three nearest anions, and their means are over the cations. The mean bond length averages each kind of bond's median. The formation energy is from the elements' crystals and molecules, whose runs had their own cutoff and k-meshes, with no correction. The electrons' responses are plain r²SCAN's. The spectrum is of independent electrons on a finer mesh, with the empty bands raised by HSE06's shift. Tauc's line is fitted where α is 30,000 to 200,000 per cm, and no gap is given where it ends well below the cells' lowest transitions. The index is at 633 nm, from ε∞ in a finite field, with that spectrum's dispersion.", "check_against_measurements": {"summary": "Against measurements on dense films and bulk glasses of oxides and oxynitrides, this method's mean error, and its root-mean-square error in a change, were: density 1% low and 5% (45 cases); Young's modulus 18% low and 21% (29 cases); index 1% high and 3% (34 cases); dielectric constant κ 3% low and 37% (76 cases); Tauc gap 13% low and 23% (31 cases, and 1 with no value). Over amorphous materials of all sorts, they were 1% high and 2% for 50 bond lengths, and 1% high and 13% for 53 coordination numbers. No formation energy or thermal conductivity was compared.", "properties": {"density": {"bar": "met", "least_change_taken_as_resolved": "12%"}, "Young's modulus": {"bar": "missed, with an error in a change of 21% (23% among films), against a bar of 11% and 64% for predicting no change", "least_change_taken_as_resolved": "26%"}, "refractive index": {"bar": "missed, with an error in a change of 4.1% among films, against a bar of 3.5% and 19% for predicting no change", "least_change_taken_as_resolved": "7%"}, "dielectric constant κ": {"bar": "missed, with an error in a change of 37% (45% among films), against a bar of 15% and 90% for predicting no change", "least_change_taken_as_resolved": "57%"}, "Tauc gap": {"bar": "missed, with an error in a change of 23%, against a bar of 9% and 39% for predicting no change", "least_change_taken_as_resolved": "26%"}, "mean bond length": {"bar": "missed, with an error in a change of 2.7% among films, against a bar of 2% and 22% for predicting no change", "least_change_taken_as_resolved": "4%"}, "mean coordination number": {"bar": "missed, with an error in a change of 13% (15% among films), against a bar of 10% and 69% for predicting no change", "least_change_taken_as_resolved": "17%"}}}, "known_limit": "In the comparison with measurements, five of nine films with much La or Zr had a calculated κ of 1.6 to 1.8 times the measured one, though two of LaLuO₃ had a third too little. So a rise in κ that comes from adding either may not be real.", "density_g_per_cm3": {"mean": 6.025, "standard_error": 0.151, "cells": 6}, "youngs_modulus_gpa": {"mean": 127.804, "standard_error": 4.693, "cells": 6}, "refractive_index": {"mean": 2.113, "standard_error": 0.038, "cells": 4}, "static_dielectric_constant": {"mean": 19.512, "standard_error": 1.503, "cells": 4}, "tauc_gap_ev": {"mean": 4.883, "standard_error": 0.163, "cells": 4}, "mean_coordination": {"mean": 6.082, "standard_error": 0.11, "cells": 6}, "mean_bond_length_angstrom": {"mean": 2.056, "standard_error": 0.004, "cells": 6}, "formation_energy_ev_per_atom": {"mean": -3.404, "standard_error": 0.006, "cells": 6}, "reuss_lower_bound_on_youngs_modulus_gpa": 116.227, "neighbours": {"Al": {"O": {"number": 4.774, "median_distance_angstrom": 1.812}}, "O": {"Al": {"number": 0.367, "median_distance_angstrom": 1.812}, "Ta": {"number": 0.792, "median_distance_angstrom": 1.987}, "Zr": {"number": 1.799, "median_distance_angstrom": 2.136}}, "Ta": {"O": {"number": 6.019, "median_distance_angstrom": 1.987}}, "Zr": {"O": {"number": 6.473, "median_distance_angstrom": 2.136}}}, "spectrum": {"note": "Near and below the gap it includes the defect states that so fast a quench leaves.", "photon_energy_ev": [3.9, 4.4, 4.9, 5.4, 5.9, 6.4, 6.9, 7.4, 7.9], "epsilon_2": [0.0, 0.007, 0.056, 0.476, 1.771, 3.432, 4.691, 5.173, 5.203]}, "notes_on_the_results": {"remarks": ["HSE06's highest filled and lowest empty levels at Γ, which may be a defect's, lie 4.91, 4.89, 4.28, 5.15 eV apart in the cells. It puts the six levels on each side of the gap 1.11 eV further apart, on average, than r²SCAN does.", "Tauc's line is fitted to the cells' mean r²SCAN spectrum of independent electrons, raised by that much, where α is 30,000 to 200,000 cm⁻¹. α first reaches 10,000 cm⁻¹ at 5.00 eV and 100,000 cm⁻¹ at 5.65 eV.", "The cells' own indices are 2.085, 2.137, 2.202, 2.024, and those cells' mean density is 5.986 g/cm³."]}, "run_times": ["melt and quench on the learned potential PET-MAD-S 1.6 (with VASP's single points, to correct its pressure), 6 runs (98 to 101 atoms): 7,807 to 10,423 s each on 4 vCPUs (AMD EPYC).", "r²SCAN+rVV10 relaxation in VASP, 6 runs (98 to 101 atoms): 371 to 1,185 s each on 16 vCPUs (AMD EPYC, Intel Xeon).", "r²SCAN response to a field in VASP, 4 runs (98 to 101 atoms): 859 to 3,890 s each on 16 vCPUs (AMD EPYC, Intel Xeon).", "r²SCAN+rVV10 force constants in VASP, 4 runs (98 to 101 atoms): 457 to 777 s each on 16 vCPUs (AMD EPYC, Intel Xeon).", "r²SCAN+rVV10 elastic constants in VASP, 6 runs (98 to 101 atoms): 663 to 2,618 s each on 16 vCPUs (AMD EPYC, Intel Xeon).", "HSE06 levels in VASP, 4 runs (98 to 101 atoms): 157 to 268 s each on 16 vCPUs (AMD EPYC, Intel Xeon).", "r²SCAN optical spectrum in VASP, 4 runs (98 to 101 atoms): 531 to 843 s each on 16 vCPUs (AMD EPYC, Intel Xeon)."]}